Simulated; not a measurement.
{"formula": "LuNbO4", "space_group": "C2/c", "property": "electric field gradients and quadrupole couplings", "method": {"name": "r²SCAN", "program": "dft", "known_error": "In our tests on 74 crystals, 83 quadrupole couplings of various elements lay typically 10% from the measured ones, and within 25% four times in five, though small ones can be far off."}, "notes": ["The gradients are for atoms at rest. Vzz is the tensor's principal value of largest size. A coupling is the size of eQVzz/h, for the isotope's tabulated quadrupole moment Q (Stone, IAEA, INDC(NDS)-0833, 2021). A site's number counts its element's sites in the structure's order.", "Spin–orbit coupling is left out, which can move the gradients at and beside Lu. In our tests it moved some heavy elements' by next to nothing, and Bi's in Bi₂Se₃ by over half.", "The remaining notes are on the crystal's structure and ground state.", "In a wide-gap oxide of Ti, V, Nb, Ta, Mo or W, the gap in r²SCAN is typically 0 to 15% below the measured edge of absorption, by our tests."], "caution": "Some of these results are doubtful; see the notes after them.", "structure": {"cell": {"a": 7.015, "b": 10.833, "c": 5.054, "beta": 132.18}, "sites": [["Lu", "4e", 0, 0.1282, 0.25], ["Nb", "4e", 0, 0.6098, 0.25], ["O", "8f", 0.1652, 0.2881, 0.6631], ["O", "8f", 0.2498, 0.0324, 0.7931]], "relaxed_in": "r²SCAN", "starting_structure": "a calculated one from the Materials Project"}, "values": {"sites": {"Lu": {"Vzz_1e21_V_per_m2": 5.45, "asymmetry": 0.49, "isotope": "175Lu", "quadrupole_coupling_size_MHz": 460, "highest_NQR_line_MHz": 96.1}, "Nb": {"Vzz_1e21_V_per_m2": -9.87, "asymmetry": 0.62, "Vzz_axis": "at 62° to its shortest bond (to O)", "isotope": "93Nb", "quadrupole_coupling_size_MHz": 76.4, "highest_NQR_line_MHz": 12.3}, "O1": {"Vzz_1e21_V_per_m2": -1.2, "asymmetry": 0.71, "isotope": "17O", "quadrupole_coupling_size_MHz": 0.743, "highest_NQR_line_MHz": 0.206}, "O2": {"Vzz_1e21_V_per_m2": -1.89, "asymmetry": 0.87, "isotope": "17O", "quadrupole_coupling_size_MHz": 1.17, "highest_NQR_line_MHz": 0.315}}}, "ground_state": {"method": "r²SCAN", "program": "dft", "energy_above_hull_meV_per_atom": 0, "magnetic_order": "none"}, "notes_on_the_results": {"notes": ["By Löwdin's projections, Nb's d orbitals hold 3.07 electrons, and dxy + dx²−y² − (dxz + dyz)/2 − dz² is −0.07, with z along the axis of Vzz. These counts move charge from anions to cations, so they compare only between sites with like neighbours, and to about 0.03 electron. A positive imbalance makes Vzz more positive, but uneven p orbitals, which aren't counted, often outweigh it.", "Where the asymmetry is near 1, Vzz's sign and axis say little."]}, "run_times": {"this_property": ["r²SCAN single point with electric field gradients (12 atoms, 288 k-points): 19 s on 4 vCPUs (Intel Xeon).", "r²SCAN single point (12 atoms, 288 k-points): 29 s on 4 vCPUs (Intel Xeon).", "Together these used 3.2 vCPU-minutes."]}}